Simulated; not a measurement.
{"formula": "NaOsO3", "space_group": "Pnma", "property": "relaxed structure and ground state", "method": {"name": "RPBE", "program": "dft", "in_general": "The crystal is relaxed with density functional theory in a plane-wave PAW code, using RPBE, a GGA functional, with spin. DFT starts from a learned potential's guess (PET-MAD or PET-OMat) where that lies near the starting structure, and from the starting structure too where the guess goes far. A few collinear magnetic orders are tried wherever a moment survives, and the relaxation keeps the starting symmetry unless such an order lowers it. All this is at 0 K, for perfectly ordered crystals, without zero-point energy, spin–orbit coupling, a Hubbard U or long-range dispersion forces."}, "structure": {"cell": {"a": 5.466, "b": 7.704, "c": 5.43}, "sites": [["Na", "4c", 0.0275, 0.25, 0.4937], ["Os", "4a", 0, 0, 0], ["O", "4c", 0.4924, 0.25, 0.5731], ["O", "8d", 0.2148, 0.5368, 0.7139]], "relaxed_in": "RPBE", "starting_structure": "a calculated one from the Materials Project", "before_relaxation": {"space_group": "Pnma", "cell": {"a": 5.4, "b": 7.564, "c": 5.301}, "sites": [["Na", "4c", 0.0426, 0.25, 0.4888], ["Os", "4a", 0, 0, 0], ["O", "4c", 0.4769, 0.25, 0.5874], ["O", "8d", 0.2069, 0.5451, 0.7044]]}}, "values": {"volume_Å3_per_atom": 11.43, "density_g_per_cm3": 7.59, "formation_energy_eV_per_atom": -1.101, "band_gap_eV": 0.19, "least_direct_gap_eV": 0.26, "magnetic_order": "antiferromagnetic", "net_spin_moment_μB_per_formula_unit": 0.0, "largest_atomic_spin_moment_μB": 0.83}, "notes_on_the_results": {"notes": ["Relaxed NaOsO₃: space group Pnma, 20 atoms in the primitive cell, 11.43 Å³ per atom, 7.59 g/cm³", "Neighbours: Na has 9 O at 2.36 to 2.96 Å [1 more O at 3.08 Å]. Os has 6 O (2 at 1.96 and 4 at 1.97 Å) [OsO₆ octahedron]. O1 has 2 Os at 1.97 Å (157° apart) and 3 Na (1 at 2.36, 1 at 2.58 and 1 at 2.96 Å). O2 has 2 Os at 1.96 and 1.97 Å (157° apart) and 3 Na (1 at 2.39, 1 at 2.64 and 1 at 2.71 Å). The shortest Na–Os distance is 3.22 Å, Na–Na 3.80 Å and Os–Os 3.85 Å.", "Formation energy: −1.101 eV per atom, from bcc Na (space group Im-3m), hcp Os (space group P6_3/mmc) and O₂ molecules.", "Magnetism: antiferromagnetic, with no net moment. Spins are opposed in all of the Os–Os pairs at 3.85 Å and in none at 5.43 Å. The spins form alternating (110) layers, 2.2 Å apart. The pairs that O bridges at over 140° are Os–O–Os at 3.85 Å (157°), all opposed. The moments within atomic spheres, whose radii are about 0.4 of each atom's shortest bond and so grow with it, are Os ±0.83 μB.", "This is the lowest state found from 19 collinear starts. On the structure relaxed from parallel spins, rougher runs with fewer k-points give the states these energies in meV per Os, by the share of Os–Os pairs that are opposed: this order (all at 3.85 Å and none at 5.43 Å), −86; 5/6 at 3.85 Å and none at 5.43 Å, −25; 2/3 at 3.85 Å and none at 5.43 Å (0.6 μB on Os), −17.0; 2/3 at 3.85 Å and all at 5.43 Å (0.5 μB on Os), −16.1; parallel (0.2 μB on Os), 0. With each relaxed and with the full k-points, this state lies 86 meV per Os below parallel spins. The list leaves out further states, from −9.9 up.", "Band gap (RPBE): 0.19 eV, indirect, from a point near k = (0.01, 0.2, 0.23) to a point near k = (0.01, 0.46, 0.03). The least direct gap is 0.26 eV, at a point near k = (0.26, 0.03, 0.26). Here k is in the reciprocal axes of the conventional cell."]}, "run_times": {"this_calculation": ["RPBE single point, 13 runs (20 atoms): from 7 s (90 k-points, light settings) to 24 s (96 k-points, spin-polarised, light settings) on 4 vCPUs (AMD EPYC), summing to 2.8 min.", "RPBE single point, 16 runs (spin-polarised): from 10 s (40 atoms, 48 k-points, light settings) to 37 s (40 atoms, 45 k-points, light settings) on 16 vCPUs (AMD EPYC), summing to 4.5 min.", "RPBE relaxation, 8 runs (spin-polarised): from 13 s (20 atoms, 200 k-points, 5 steps) to 44 s (40 atoms, 100 k-points, 7 steps) on 16 vCPUs, summing to 3.7 min.", "RPBE single point (20 atoms, 90 k-points, spin-polarised, light settings): 12 s on 16 vCPUs (AMD EPYC).", "RPBE single point with band energies, 4 runs (20 atoms, 392 k-points, spin-polarised): from 14 s (bands at 10 k-points) to 71 s (bands at 183 k-points) on 16 vCPUs, summing to 3.5 min.", "Together these used 3.3 vCPU-hours."]}}